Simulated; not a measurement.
{"formula": "Sr2ZnO2BrCl", "space_group": "I4mm", "property": "spin–orbit splittings at the band edges", "method": {"name": "r²SCAN with spin–orbit coupling", "program": "dft", "known_error": "In our tests on 11 semiconductors with no atom heavier than tellurium, r²SCAN's split-off energies were typically 5% under the measured ones (in Carrier and Wei, arXiv:cond-mat/0403409), while its gaps are usually too narrow, and its spin splittings have had only one test against measurement (Sakano et al., arXiv:1205.3005)."}, "notes": ["The bands, and so the gap, were made self-consistent with spin–orbit coupling, with no atom moved.", "Coordinates of k are in the reciprocal axes of the conventional cell.", "The remaining notes are on the crystal's structure and ground state.", "The gap of an oxide of Zn, Cd, In or tetravalent Sn in r²SCAN is often half the real one."], "structure": {"cell": {"a": 4.072, "c": 16.176}, "sites": [["Sr", "2a", 0, 0, 0], ["Sr", "2a", 0, 0, 0.2016], ["Zn", "2a", 0, 0, 0.6013], ["O", "4b", 0, 0.5, 0.0989], ["Br", "2a", 0, 0, 0.4136], ["Cl", "2a", 0, 0, 0.7686]], "relaxed_in": "r²SCAN", "starting_structure": "a calculated one from the Open Quantum Materials Database"}, "values": {"r²SCAN_gap_without_the_coupling_eV": 2.25, "r²SCAN_gap_with_the_coupling_eV": 2.25, "valence_top_at": "near k = (0.5, 0.5, 0.33)", "conduction_bottom_at": "Γ", "valence_spin_splitting_meV": 0, "valence_spin_splitting_coefficient_α_eV_Å": "under 0.05", "conduction_spin_splitting_meV": 0, "conduction_spin_splitting_coefficient_α_eV_Å": "under 0.05"}, "ground_state": {"method": "r²SCAN", "program": "dft", "energy_above_hull_meV_per_atom": 15, "magnetic_order": "none"}, "notes_on_the_results": {"notes": ["Without the coupling, neither edge is a threefold level that lies clear of the other bands, so no split-off energy is given.", "Spins at the valence edge: the band's two branches lie within 1 meV of each other. Near the zone-boundary point k = (0.5, 0.5, 0) they have no splitting that is linear in k, or one with a coefficient under 0.05 eV Å.", "Spins at the conduction edge: the band's two branches lie within 1 meV of each other. Near Γ they have no splitting that is linear in k, or one with a coefficient under 0.05 eV Å. The fit gives about 0.026, which is too small to be resolved here."]}, "run_times": {"this_property": ["r²SCAN+SOC single point with band energies (7 atoms, 64 k-points, with a search for the band edges over many further k-points): 20 s on 16 vCPUs (Intel Xeon)."]}}